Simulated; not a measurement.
{"formula": "Ca2ZnN2", "space_group": "I4/mmm", "property": "surface energy and band edges", "of": {"face": "(1 1 0)", "termination": "Ca2ZnN2, with Ca2ZnN2 at 2.53 Å beneath it as cut"}, "method": {"name": "r²SCAN on a slab, with HSE06 for the band edges that are marked so", "program": "dft", "known_error": "In our tests on ten faces, ionisation energies were on average 0.4 eV off in HSE06 and 0.8 in r²SCAN, and up to 1.1 and 1.7 too low (MgO), and seven faces' affinities 0.3 and 0.4 eV off on average, and up to 0.9 and 1.2; the surface energy is untested."}, "notes": ["The cut breaks 12.7 Ca–N (2.53 Å) bonds per nm², for the two new faces together.", "The slab is bare and stoichiometric. A learned potential (PET-OMat) chose its cut and starting positions, from which r²SCAN relaxed it, with its middle held. A reconstruction may have been missed."], "structure": {"cell": {"a": 3.571, "c": 12.503}, "sites": [["Ca", "4e", 0, 0, 0.3369], ["Zn", "2a", 0, 0, 0], ["N", "4e", 0, 0, 0.1456]], "relaxed_in": "r²SCAN", "starting_structure": "a measured one from the Crystallography Open Database", "slab": {"atoms": 40, "thickness_A": 20.2, "surface_cell": {"a": 5.05, "b": 6.74, "gamma": 112.0}}}, "values": {"surface_energy_J_per_m2": 0.69, "ionisation_energy_eV": 3.62, "electron_affinity_eV": 2.61, "ionisation_energy_hse06_eV": 3.97, "electron_affinity_hse06_eV": 2.32, "gap_at_face_eV": 1.01, "tensile_surface_stress_averaged_over_directions_N_per_m": 1.4, "outer_atoms_move_out_from_slab_middle_A": {"Ca": -0.05, "Zn": 0.07, "N": -0.05}}, "ground_state": {"method": "r²SCAN", "program": "dft", "energy_above_hull_meV_per_atom": 0, "magnetic_order": "none"}, "notes_on_the_results": {"notes": ["The remaining notes are on the crystal's structure and ground state.", "At its size, the gap in r²SCAN is typically 20 to 40% too narrow, by our tests, and can be under half the real one."]}, "run_times": {"this_property": ["The learned potential PET-OMat, first guess at the structure, which DFT may not use (5 atoms): 11 s on 4 vCPUs (Intel Xeon).", "The learned potential PET-OMat, screening and relaxations of candidate slabs, 3 runs (at most 128 atoms): from 26 s (1 face) to 2.9 min (13 faces) on 16 vCPUs, summing to 4.0 min.", "r²SCAN relaxation in a fixed cell, 3 runs (cell with vacuum): from 9 s (10 atoms, 25 k-points, 4 steps) to 54 s (30 atoms, 16 k-points, 4 steps) on 4 vCPUs, summing to 80 s.", "r²SCAN relaxation in a fixed cell, 3 runs (cell with vacuum): from 14 s (25 atoms, 15 k-points, 6 steps) to 32 s (35 atoms, 28 k-points, 5 steps) on 16 vCPUs (AMD EPYC), summing to 61 s.", "r²SCAN single point, 11 runs: from 5 s (5 atoms, 160 k-points) to 46 s (40 atoms, 16 k-points, cell with vacuum) on 4 vCPUs, summing to 3.3 min.", "r²SCAN single point, 2 runs (cell with vacuum): 15 s (25 atoms, 64 k-points) and 25 s (35 atoms, 40 k-points) on 16 vCPUs (AMD EPYC).", "r²SCAN single point with band energies, 2 runs (cell with vacuum): 33 s (40 atoms, 16 k-points, bands at 26 k-points) and 50 s (35 atoms, 40 k-points, bands at 38 k-points) on 16 vCPUs (AMD EPYC).", "r²SCAN single point with band energies, 3 runs: from 6 s (5 atoms, 243 k-points, bands at 1 k-point) to 32 s (15 atoms, 64 k-points, bands at 28 k-points, cell with vacuum) on 4 vCPUs (AMD EPYC), summing to 44 s.", "HSE06 single point with band energies (5 atoms, 243 k-points, bands at 4 k-points): 17 s on 16 vCPUs (AMD EPYC).", "HSE06 single point, 3 runs (cell with vacuum): from 33 s (10 atoms, 25 k-points) to 5.3 min (25 atoms, 15 k-points) on 16 vCPUs (AMD EPYC), summing to 10 min.", "Together these used 5.1 vCPU-hours.", "These runs were for 3 cuts of its faces together."]}}